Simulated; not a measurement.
{"formula": "Ba2Rh2Ga3", "space_group": "C2/m", "property": "optical response and colour of a metal", "method": {"name": "r²SCAN", "program": "dft", "known_error": "In our tests on 21 metals, its reflectance near 633 nm missed the measured one by 4 percentage points in the median, but by 19 to 28 in copper, TiN and AuAl₂, and in an earlier test by 38 in VN."}, "notes": ["The spectrum is that of independent particles, without local fields or spin–orbit coupling. The free electrons' damping isn't calculated, but taken as 0.1 eV. The transitions between bands are smeared by 0.1 eV, and their lifetimes, which would smooth peaks and dips, are left out.", "A reflectance is a flat surface's at normal incidence, and the colour is that of its mirror reflection in daylight. They and ε are means over polarisations. The film is free-standing and has that mean ε, and the sunlight is AM1.5G. The sphere is far smaller than the wavelength, and a value for a range is a mean over photon energy.", "The lowest plasmon is taken as the first energy at which ε₁ rises through zero with an ε₂ under 2, or under 5 if that zero is sharp. The strongest peak of energy loss can lie far higher. Over 8 eV ε₁ often grazes zero, so the plasmon can be many eV wide, and another zero could have counted. Its energy hasn't been tested against measurement."], "structure": {"cell": {"a": 11.612, "b": 4.056, "c": 7.992, "beta": 121.11}, "sites": [["Ba", "4i", 0.3627, 0, 0.2444], ["Rh", "4i", 0.3849, 0, 0.7907], ["Ga", "2a", 0, 0, 0], ["Ga", "4i", 0.1611, 0, 0.4374]], "relaxed_in": "r²SCAN", "starting_structure": "a calculated one from the Open Quantum Materials Database"}, "values": {"unscreened_plasma_energy_of_free_electrons_eV": 3.24, "least_unscreened_plasma_energy_over_polarisations_eV": 2.7, "polarisation_of_plasmon_and_onset": "in the direction in which the crystal conducts best", "lowest_plasmon_eV": 10.89, "interband_onset_eV": null, "reflectance_percent": {"450 nm": 45, "550 nm": 48, "633 nm": 50, "650 nm": 51}, "permittivity_at_633_nm": {"ε1": -0.26, "ε2": 14}, "interband_ε2": {"0.5 eV": 57, "0.75 eV": 49, "1 eV": 33, "1.25 eV": 20, "1.5 eV": 18, "2 eV": 14, "3 eV": 12, "5 eV": 5.2}, "plasmonic_quality_−ε1/ε2_at_633_nm": 0.02, "colour_CIELAB": {"L*": 75, "a*": 0, "b*": 3, "C*": 3}, "sunlight_absorbed_by_an_opaque_piece_percent": 46, "daylight_through_a_10_nm_film_percent": 32, "width_of_hyperbolic_range_eV": 0.0, "absorption_of_a_small_sphere_in_water_um2_per_um3": {"400 to 700 nm": 19, "700 to 1350 nm": 6.7}, "mean_interband_ε2_from_800_to_2500_nm": 34}, "ground_state": {"method": "r²SCAN", "program": "dft", "energy_above_hull_meV_per_atom": 64, "magnetic_order": "none"}, "notes_on_the_results": {"notes": ["The free electrons' plasma energy is 3.24 eV (3.9 along b, 3.0 at 19° from c and 2.7 at 50° from a). The plasmon is given for light polarised in the direction in which the crystal conducts best. That polarisation's ε₁ first rises through zero at 0.46 eV, but with an ε₂ of 88 that is too damped to count as a plasmon. The lowest zero that is sharp, or has little loss, is the plasmon at 10.89 eV.", "Up to 8 eV, the mean ε₂ of the transitions between bands has a local peak of 57 at 0.5 eV. For light polarised in the direction in which the crystal conducts best, the ε₂ of the transitions between bands is already over 1 at 0.3 eV, the lowest energy that is looked at, so no onset is given. A clear window, in which it stays under 1 just above the plasmon, is looked for only where the plasmon lies under 5 eV.", "At 633 nm, by axis, ε is −7.4 + 15i along b, 0.59 + 11i at 8° from a and 6.1 + 18i nearly perpendicular to the ab plane. Depending on the polarisation, the reflectance runs from 42 to 61%, a contrast of 19 points.", "The absorption of a small sphere of it in water has no strong, clear peak between 0.5 and 5 eV, but rises to 80 μm² per μm³ by 5 eV. The sphere's plasmon needs ε₁ near −3.5 and a small ε₂.", "From 1.08 eV to 7.50 eV, ε₁ is negative for one polarisation and positive for another, and that is the widest of several such stretches. But to count as hyperbolic it has to be larger in size than ε₂ in both, and no such range is 0.05 eV wide. Within that stretch it comes nearest at 1.80 eV, where ε is −10 + 16i along b and 7.7 + 16i nearly perpendicular to the ab plane."]}, "run_times": {"this_property": ["r²SCAN single point with independent-particle optics (7 atoms, 432 k-points, 216-point k-mesh for the optics, 114 bands, k·p interpolation between the k-points): 1.7 min on 4 vCPUs (AMD EPYC)."]}}